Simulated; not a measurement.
{"formula": "Ag2HgSiSeS3", "space_group": "Cm", "property": "Seebeck coefficient against doping and temperature", "of": {"carriers": "holes"}, "method": {"name": "Boltzmann equation at a constant relaxation time, on r²SCAN's bands with spin–orbit coupling", "program": "The DFT code and BoltzTraP2 26.3.1", "known_error": "In our tests on 18 doped crystals with gaps under 1 eV in r²SCAN, it missed 76 measured coefficients by 24 μV/K in the median, and nine in ten by under 100."}, "notes": ["BoltzTraP2 interpolated the bands from 407 k-points that symmetry leaves distinct, and misses further points near the edges by about 1 meV.", "Each mass is that of one parabolic band with as many holes and the same conductivity or Seebeck coefficient. Those are of the holes alone, and count the undoped crystal's own among them.", "The values without an axis are for grains of all orientations side by side. In so low a symmetry the axes are the conductivity's principal ones, which are found anew at each doping and temperature.", "While one sign of carrier conducts, the coefficient depends on how the relaxation time changes with energy, and not on its length. The second set of values has scattering in proportion to the density of states, which in doped crystals missed measurements by more, nearly always falling short, and sometimes had the wrong sign.", "The highest power factor is sought among the dopings of 10¹⁷ to 10²¹ per cm³ that give the coefficient the carriers' own sign, and leave the Fermi level within 0.5 eV of the gap.", "Doping only moves the Fermi level in the static crystal's bands, which is crude at 10²¹ per cm³. Phonon drag and polarons are left out, and whether the crystal can be so doped or so heated isn't calculated.", "The remaining notes are on the crystal's structure and ground state.", "r²SCAN puts Cu's and Ag's filled d levels too high, so such a compound's gap is typically 0.6 to 1.1 eV too narrow, and can close."], "caution": "Some of these results are doubtful; see the notes after them.", "structure": {"cell": {"a": 8.042, "b": 7.894, "c": 7.048, "beta": 124.17}, "sites": [["Ag", "4b", 0, 0.2235, 0], ["Hg", "2a", 0.4658, 0, 0.4936], ["Si", "2a", 0.9671, 0, 0.4786], ["Se", "2a", 0.3106, 0, 0.7364], ["S", "2a", 0.8572, 0, 0.6923], ["S", "4b", 0.3718, 0.2835, 0.2588]], "relaxed_in": "r²SCAN", "starting_structure": "a calculated one from the Open Quantum Materials Database"}, "values": {"net_doping_per_cm3": [1e+18, 1e+19, 1e+20, 1e+21], "seebeck_coefficient_microvolt_per_K": {"300 K": [579, 382, 191, 50], "600 K": [639, 462, 267, 102], "900 K": [-101, 463, 319, 142]}, "seebeck_coefficient_with_scattering_by_density_of_states_microvolt_per_K": {"300 K": [518, 324, 154, 3], "600 K": [191, 406, 218, 37], "900 K": [-402, -137, 246, 73]}, "seebeck_coefficient_by_axis_microvolt_per_K": {"best conducting": {"300 K": [584, 386, 195, 50], "600 K": [650, 463, 267, 94], "900 K": [52, 477, 311, 126]}, "second": {"300 K": [573, 375, 184, 35], "600 K": [621, 450, 254, 94], "900 K": [-189, 434, 311, 141]}, "third": {"300 K": [565, 369, 187, 107], "600 K": [629, 514, 326, 185], "900 K": [-290, 457, 404, 223]}}, "conductivity_over_relaxation_time_1e18_per_ohm_m_s": {"300 K": [0.027, 0.27, 2.7, 21], "600 K": [0.025, 0.24, 2.4, 19], "900 K": [0.094, 0.21, 2.0, 17]}, "conductivity_over_relaxation_time_by_axis_1e18_per_ohm_m_s": {"best conducting": {"300 K": [0.05, 0.5, 5.0, 42], "600 K": [0.046, 0.46, 4.5, 37], "900 K": [0.13, 0.39, 3.7, 30]}, "second": {"300 K": [0.027, 0.27, 2.6, 17], "600 K": [0.023, 0.22, 2.2, 16], "900 K": [0.1, 0.19, 1.7, 14]}, "third": {"300 K": [0.0044, 0.044, 0.4, 4.4], "600 K": [0.0047, 0.044, 0.44, 5.5], "900 K": [0.052, 0.059, 0.53, 6.0]}}, "undoped_seebeck_coefficient_microvolt_per_K": {"600 K": -383, "900 K": -272}, "undoped_seebeck_coefficient_with_scattering_by_density_of_states_microvolt_per_K": {"600 K": -560, "900 K": -369}, "undoped_seebeck_coefficient_by_axis_microvolt_per_K": {"best conducting": {"600 K": -237, "900 K": -321}, "second": {"600 K": -437, "900 K": -174}, "third": {"600 K": -553, "900 K": -362}}, "undoped_conductivity_over_relaxation_time_1e18_per_ohm_m_s": {"600 K": 0.0078, "900 K": 0.12}, "undoped_conductivity_over_relaxation_time_by_axis_1e18_per_ohm_m_s": {"best conducting": {"600 K": 0.0092, "900 K": 0.15}, "second": {"600 K": 0.0091, "900 K": 0.15}, "third": {"600 K": 0.005, "900 K": 0.079}}, "undoped_carriers_of_each_sign_per_cm3": {"600 K": 5.1e+16, "900 K": 9.1e+17}, "fermi_level_below_the_valence_band_top_eV": {"300 K": [-0.1, -0.04, 0.03, 0.18], "600 K": [-0.27, -0.15, -0.02, 0.16], "900 K": [-0.43, -0.28, -0.1, 0.12]}, "conductivity_mass_in_electron_masses": {"300 K": [1.0, 1.0, 1.1, 1.3], "600 K": [1.2, 1.2, 1.2, 1.5], "900 K": [1.4, 1.4, 1.4, 1.7]}, "seebeck_mass_in_electron_masses": {"300 K": [1.9, 1.9, 1.9, 1.7], "600 K": [1.8, 1.8, 1.8, 1.9], "900 K": [1.8, 1.8, 1.8, 1.9]}, "highest_power_factor_over_relaxation_time_1e10_W_per_m_K2_s": {"300 K": 10, "600 K": 22, "900 K": 34}, "doping_at_that_power_factor_per_cm3": {"300 K": 2e+20, "600 K": 4e+20, "900 K": 7e+20}, "seebeck_coefficient_at_that_power_factor_microvolt_per_K": {"300 K": 158, "600 K": 156, "900 K": 162}, "gap_of_these_bands_eV": 0.68}, "ground_state": {"method": "r²SCAN", "program": "dft", "energy_above_hull_meV_per_atom": 29, "magnetic_order": "none"}, "notes_on_the_results": {"notes": ["The undoped crystal's own electrons and holes change the coefficient by 10 μV/K or more up to 10¹⁸ per cm³ at 600 K and up to 10¹⁹ at 900 K, and the second set's often at heavier doping and lower temperature too. Those values, of which some even have their sign reversed, hang on the gap, and on giving electrons and holes the same relaxation time. r²SCAN usually makes a gap too narrow. HSE06 gives these bands a gap of 1.33 eV.", "The bands have a gap of 0.68 eV, against a gap of 0.69 eV without spin–orbit coupling.", "Within 0.3 eV of their top, the valence bands have maxima at a point near k = (0.89, 0, −0.24) (2 valleys, in one spin–orbit branch), at the zone-boundary point k = (1, 0, −0.5) (one valley, in one spin–orbit branch, 0.02 eV lower) and at Γ (one valley, 0.26 eV lower). Here k is in the reciprocal axes of the conventional cell. Valleys with a barrier of under 15 meV between them count as one. Where the coupling parts the spins, a valley that is named for a point may lie beside it.", "The undoped values hang on the gap, and the coefficient above all on the assumption that electrons and holes have the same relaxation time. At 600 K they hold only for a perfect crystal, since a real one's defects can outnumber so few carriers. At 300 K the gap is too wide for the sums to give them."]}, "run_times": {"this_property": ["r²SCAN+SOC single point with band energies, 4 runs (8 atoms, 100 k-points): from 17 s (bands at 5 k-points) to 56 s (bands at 221 k-points) on 16 vCPUs (AMD EPYC), summing to 2.4 min.", "BoltzTraP2, band interpolation and Boltzmann transport (8 atoms, 10 bands, 407 irreducible k-points): 23 s on 4 vCPUs (Intel Xeon).", "BoltzTraP2, band interpolation and search for valleys (8 atoms, 10 bands, 407 irreducible k-points): 19 s on 4 vCPUs (Intel Xeon).", "Together these used 41 vCPU-minutes."]}}